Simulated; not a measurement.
{"formula": "CaH2P2O7", "space_group": "C2/c", "property": "point defect", "of": {"defect": "Na on Ca's site"}, "method": {"name": "HSE06 supercell at one k-point, with the atoms held where r²SCAN left them after a search in PBEsol, and corrected for its size", "program": "VASP 6.6.1, with our DFT code for the band gap and the permittivities, and pydefect 0.10.1 for the correction", "known_error": "Only two deep acceptors' levels were checked, which were 0.06 and 0.13 eV deeper than measured; it binds localised holes less deeply than our study in r²SCAN, by up to 2 eV in the widest gaps."}, "notes": ["Charges from +1 to −1 were calculated, in a supercell of 96 atoms whose images lie 10.9 Å apart. There, at one mean-value k-point, away from Γ, VASP relaxed ten defect structures with PBEsol, and then, with r²SCAN, the best at each charge that the defect held. A relaxation stops, often at its first step in the second functional, once it is predicted to gain under 4 meV more in the first or 8 meV in the second, and that gain is counted. One that runs out of steps may have up to 50 meV left. The size correction (after Kumagai and Oba) uses a static permittivity of 5.0 to 7.0 by axis.", "Only the nearest neighbours are listed, so longer bonds may be left out.", "The remaining notes are on the crystal's structure and ground state.", "The gap in r²SCAN is typically 20 to 30% too narrow, by our tests."], "caution": "Some of these results are doubtful; see the notes after them.", "structure": {"cell": {"a": 7.355, "b": 8.094, "c": 9.81, "beta": 100.97}, "sites": [["Ca", "4a", 0, 0, 0], ["H", "8f", 0.2138, 0.293, 0.1509], ["P", "8f", 0.1643, 0.3849, 0.6907], ["O", "4e", 0, 0.5252, 0.25], ["O", "8f", 0.0918, 0.24, 0.6049], ["O", "8f", 0.1949, 0.1728, 0.174], ["O", "8f", 0.2433, 0.0206, 0.8755]], "relaxed_in": "r²SCAN", "starting_structure": "a calculated one from the Materials Project"}, "values": {"host_band_gap_eV": 7.7, "stable_charges": [0, -1], "further_charges_may_be_stable": true, "transition_levels": [{"charges": "0/-1", "above_valence_band_eV": 1.25, "below_conduction_band_eV": 6.45}]}, "ground_state": {"method": "r²SCAN", "program": "our DFT code", "energy_above_hull_meV_per_atom": 0, "magnetic_order": "none"}, "notes_on_the_results": {"notes": ["VASP then ran HSE06 on two of the defect's structures and on the perfect cell, with the atoms held. Those are the states that were stable in r²SCAN or might become so, and the hybrid hasn't tested any other charge. The valence-band top is the perfect cell's highest level, moved by r²SCAN's step from its k-point to the true top, and the gap of 7.7 eV is HSE06's by our DFT code.", "As the Fermi level rises through the gap, the defect's charge goes from 0 to −1. (0/−1) lies 1.25 eV above the valence-band top and 6.45 eV below the conduction-band bottom. No positive state was found to be stable in the gap (but no starting structure put a second hole into the first one's distortion).", "Counting from the valence-band top, the study from r²SCAN's energies, in the same gap, has (0/−1) at 2.45 eV. That study's energy at a charge of 0 isn't plain r²SCAN's, whose self-interaction tends to spread a carrier. The trapped hole's energy is taken from its orbital, as calculated in the same structure without that carrier.", "At a charge of −1, it has 6 O at 2.24 to 2.48 Å, where Ca had 6 O at 2.24 to 2.45 Å. At a charge of 0, with one unpaired electron and 72% of the atoms' spin on one O, it has 6 O at 2.19 to 2.52 Å, where Ca had 6 O at 2.24 to 2.45 Å.", "With self-interaction taken out, the study in r²SCAN traps a hole 2.45 eV from the valence-band top, at a charge of 0. Methods can differ by half an eV or more on such a carrier, even on one structure.", "HSE06 often makes so wide a gap too narrow, by a few tenths of an eV or, in the widest, by over 2 eV, so levels may lie further from one edge or both than is given, and one just inside the true gap may be missed."]}, "run_times": {"this_property": ["Our DFT code, r²SCAN single point (24 atoms, 30 k-points): 14 s on 4 vCPUs (AMD EPYC).", "Our DFT code, HSE06 single point with band energies (24 atoms, 18 k-points, bands at 1 k-point): 42 s on 16 vCPUs (AMD EPYC).", "Our DFT code, r²SCAN single point with band energies (24 atoms, 75 k-points, bands at 4 k-points): 4 s on 16 vCPUs (AMD EPYC).", "Our DFT code, r²SCAN DFPT Γ-point phonons, permittivity and Born charges with their ground state (24 atoms, 30 k-points, further k-points of its own for the field's response): 35 s on 16 vCPUs (AMD EPYC).", "pydefect, finite-size charge corrections, 17 runs: 2 to 3 s each on 4 vCPUs, summing to 36 s.", "Its runs, timed or not, include those on the perfect crystal, and the semilocal search for the defect's structures."]}}